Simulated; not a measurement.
{"formula": "Ta3CrAl2C2", "space_group": "P3m1", "property": "magnetocrystalline anisotropy and orbital moments", "method": {"name": "r²SCAN with spin–orbit coupling, in the projected form, by second variation, summed by tetrahedra", "program": "dft", "known_error": "On 20 ferromagnetic metals in our tests, given their measured structures and orders, it had the measured easy direction for 16 and the anisotropy constant within a factor of two for 10, but another order can reverse its sign. r²SCAN has no unique form for spins that can tilt. On 60 random magnets with small cells, in the DFT code but with smearing, older PAW data and coarser k-meshes, the spin–orbit part in its multicollinear form, which we trust less, differed from the projected form's by a median of 21%, and had the other sign for 6. In the projected form, second variation came within 10% of self-consistent runs for 56 of the 58 of those that had both."}, "notes": ["With so heavy an element, second variation can be a third off a self-consistent result.", "The anisotropy is for 0 K, and includes the dipolar energy. We haven't tested the orbital moments against measurements.", "An element's sites are numbered as they come in the structure.", "The remaining notes are on the crystal's structure and ground state.", "r²SCAN puts the magnetic metals Cr, Fe and Co too low in energy beside many of their compounds, so one that has been made can seem unstable, most of all where that element is among its competing phases.", "r²SCAN can give a metal moments that are too large, or that the real one lacks, and can choose the wrong order."], "caution": "The crystal's structure or ground state is in some doubt; see the notes after the results.", "values": {"anisotropy_constant_MJ_per_m3": -0.76, "anisotropy_energy_meV_per_magnetic_atom": -0.53, "easy_plane_at_right_angles_to": "c", "direction_is_clear_of_the_k_point_error": true, "field_that_turns_it_out_of_the_plane_T": 8.0, "spin_magnetisation_T": 0.24, "orbital_moments_μB": {"spins along c": {"Ta1": 0.008, "Ta3": 0.0, "Cr": 0.012, "C2": 0.0}, "spins along a": {"Ta1": -0.012, "Ta3": -0.006, "Cr": 0.023, "C2": -0.003}}}, "structure": {"cell": {"a": 3.053, "c": 13.705}, "sites": [["Ta", "1a", 0, 0, 0], ["Ta", "1a", 0, 0, 0.3268], ["Ta", "1b", "1/3", "2/3", 0.5109], ["Cr", "1b", "1/3", "2/3", 0.8334], ["Al", "1a", 0, 0, 0.6755], ["Al", "1b", "1/3", "2/3", 0.1629], ["C", "1c", "2/3", "1/3", 0.4193], ["C", "1c", "2/3", "1/3", 0.9034]], "relaxed_in": "r²SCAN", "starting_structure": "a calculated one from the Open Quantum Materials Database"}, "ground_state": {"method": "r²SCAN", "program": "dft", "energy_above_hull_meV_per_atom": 99, "magnetic_order": "ferromagnetic", "kind_of_order_is_decided_in_this_method": false}, "notes_on_the_results": {"notes": ["Spin–orbit coupling is added to the collinear state by second variation. In r²SCAN the spin moments within atomic spheres are Ta1 −0.04, Cr 2.00, C2 −0.10 μB.", "The spins lie in the plane at right angles to c. Along c they cost 0.53 meV per magnetic atom more, so K = −0.76 MJ/m³, to within about 0.13 from the k-points and how they are summed.", "In meV per magnetic atom, the energy along a less that along c is made of −0.40 from spin–orbit coupling in second variation with smearing, −0.06 from removing the smearing and −0.07 from the dipolar fields between the atoms (without a sample's shape). Half the change in each element's spin–orbit energy is Ta −0.46, Cr +0.06, Al +0.00, C +0.00. That splits what two elements cause together equally between them, and would add up to the first part if second order were exact.", "Orbital moments are means over a site's atoms, projected on orthogonalised (Löwdin) atomic orbitals, in second variation, and positive where parallel to the atom's spin.", "As a magnet it has no easy axis, and so no magnetic hardness.", "The dipolar part is summed over the spin density of the run without spin–orbit coupling. It leaves out each atom's field on itself, taking an atom to be all the points that lie nearest to it. With touching spheres as the atoms, it would be −0.06 meV per magnetic atom, in place of −0.07.", "In its projected form, r²SCAN sees the spin density only along the direction that is being tested, so a tilt of the spins away from that direction has no exchange field.", "The finest k-mesh has 11,664 points. The directions' energies are summed on it by tetrahedra, which have no smearing but converge more slowly with the k-mesh. The density, the spin and orbital moments and the elements' shares have a Gaussian smearing of 0.1 eV. The PAW data and the cutoff, of 528 eV, are the defaults of the DFT code.", "The remaining notes are on the crystal's structure and ground state.", "The magnetic order is undecided, since the lowest states are too close to rank with confidence."]}, "run_times": {"this_property": ["r²SCAN single point (8 atoms, 432 k-points, spin-polarised): 45 s on 4 vCPUs (Intel Xeon).", "NumPy and SciPy, dipolar sum over the spin density: 5 s on 4 vCPUs (Intel Xeon).", "r²SCAN single point with force-theorem magnetic anisotropy, continued from the converged state, 2 runs (8 atoms, 432 k-points, spin-polarised): 12 min (3,456-point k-mesh for the non-self-consistent bands) and 25 min (11,664-point k-mesh for the non-self-consistent bands) on 4 vCPUs (Intel Xeon).", "Together these used 2.5 vCPU-hours."]}}